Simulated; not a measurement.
{"step": "OCHC(O)O* → OC(O)CO* + H*", "face": "Cu(111)", "about": "Part of a network of reactions for the thermal atomic layer deposition of Cu on itself. The slab was cut from the crystal at rev-vdW-DF2's lattice (a = 3.608 Å), and is 6.2 Å thick, with its lowest 50% of atoms held. In rev-vdW-DF2's tests of this slab with Cl, CO and an adatom, a finer k-mesh than the energies' moved an energy of adsorption by up to 0.02 eV (1.4%), a wider cell (where the site was the same) by 0.03 eV (2.2%), and more held layers by 0.04 eV (3.0%), where the percentages are of those energies' mean size.", "method": "Plane-wave PAW DFT in our DFT code. rev-vdW-DF2 made the structures and vibrations, from starts that learned potentials proposed, and r²SCAN+rVV10, optB88-vdW and RPBE are single points on those structures. optB88-vdW is close kin to rev-vdW-DF2, so their agreement shows little, and RPBE has no dispersion, so it binds large fragments too weakly. A star marks what is adsorbed. Each fragment is alone in its cell on a clean face, where a film that grows is crowded and rough. Energies are electronic, with no zero-point energy unless they say so. The slab is Cu64, with its lowest 32 atoms held, in a cell of 0.90 nm² by 25 Å, with a dipole correction. Its k-mesh is 2×2 shifted for structures and 4×4 shifted for energies, which are extrapolated from a Gaussian smearing of 0.2 eV. Each energy had a search for lower electronic states. rev-vdW-DF2's also tested for a magnet, and the other methods have spin only where it found one. Wavenumbers are with the slab held still, so by the reduced mass the stretch of a bond to one of its atoms is too low, by up to about half where that atom is much the lighter. Reactants and products are each at their lowest found, and apart, from runs that aren't among those timed here. Atoms count as bonded within 1.22 times the sum of their covalent radii plus 0.1 Å, and hollows of different stacking aren't told apart.", "search": "The learned potential PET-MAD began 18 scans and 40 guesses with the bonds half made, and refined the lowest, which it also tried at 24 other places. Another learned potential climbed from 32 copies of the lowest tops. DFT tried 2 of the lowest paths, and a lower one may exist. Moves between sites and conformers are taken to be faster than the step. One calculator jumped between all these structures, which is the likely cause of any warning on its trajectory's energy.", "known_errors": ["Against 15 barriers of small molecules on Ru, Rh, Ir and NiAl, derived from measurements (three are those of functionals that match molecular beams, one of them RPBE), the mean absolute error was 0.41 eV (46% of the mean size) in rev-vdW-DF2, 0.50 (55%) in r²SCAN+rVV10, 0.35 (39%) in optB88-vdW and 0.16 (18%) in RPBE. On average rev-vdW-DF2 put the 7 from the gas 0.56 eV (77%) too low, the 5 splittings on the surface 0.29 eV (31%) too low and the 3 recombinations 0.28 eV (22%) too high. In rev-vdW-DF2, 29 differences between them of over 0.2 eV (0.87 on average) were 58% off, and 86% had the right sign. So rev-vdW-DF2 missed our pass mark (0.2 eV and 25%, with differences under 50% off and 85% right in sign). RPBE met it. Trends between faces are barely tested. No measured case had a halogen, a precursor or a large ligand, or was on Mo or a silicide.", "A random 162 steps were searched again on PET-MAD alone, about three times as hard and from another seed. In rev-vdW-DF2 its top was over 0.1 eV lower (about 14% of a typical barrier) in 24, and that much higher in 11. Only 10 of the lower ones were converged saddles that lead to the products, and those were at most 0.5 eV lower.", "As a test of the program alone, VASP made r²SCAN+rVV10 single points on the same structures for 1099 steps of smaller fragments without spin. Its barriers differed from our DFT code's by a mean 0.004 eV (0.6% of their mean size), and by at most 0.03."], "outcome": "The top is a saddle that was converged on DFT's forces, with a negative curvature along its mode. DFT relaxations from its two sides gave the structures before and after it. Those could stop at 0.05 eV/Å, so either may be a shelf and no true minimum.", "top_above_the_reactants_eV": {"rev-vdW-DF2": 1.16, "r²SCAN+rVV10": 1.04, "optB88-vdW": 1.24, "RPBE": 1.5, "range": "0.46 eV, 37% of their mean size (0.20 eV without RPBE)"}, "reaction_energy_eV": {"rev-vdW-DF2": 0.66, "r²SCAN+rVV10": 0.48, "optB88-vdW": 0.73, "RPBE": 1.0, "range": "0.52 eV, 72% of their mean size (0.25 eV without RPBE)", "signs": "agree"}, "rates": {"about": "By transition-state theory, at kT/h over the highest in free energy of the top and the two sides, with no tunnelling, diffusion or count of equivalent paths. Where two fragments meet, a constant is per site, and is to be multiplied by both coverages. The adsorbate's atoms vibrate harmonically on a rigid slab, with imaginary modes and those under 50 cm⁻¹ raised to that, which understates the entropy of what is loosely bound.", "°C": [200, 300, 400], "forward": {"rev-vdW-DF2_zero_point_change_to_the_top_eV": -0.2, "rev-vdW-DF2_prefactor_over_the_top_at_300_°C_per_s": "3.2e+12", "log10_rate_constant_per_s": {"rev-vdW-DF2": [2.2, 4.1, 5.4], "r²SCAN+rVV10": [3.4, 5.1, 6.2], "optB88-vdW": [1.3, 3.3, 4.8], "RPBE": [-1.4, 1.1, 2.8], "range": [4.8, 4.0, 3.4], "range_without_RPBE": [2.1, 1.8, 1.4]}}, "backward": {"rev-vdW-DF2_zero_point_change_to_the_top_eV": -0.04, "rev-vdW-DF2_prefactor_over_the_top_at_300_°C_per_s": "9.5e+12", "log10_rate_constant_per_s": {"rev-vdW-DF2": [8.0, 8.9, 9.6], "r²SCAN+rVV10": [7.3, 8.3, 9.1], "optB88-vdW": [7.9, 8.8, 9.5], "RPBE": [8.0, 8.9, 9.5], "range": [0.7, 0.6, 0.5], "range_without_RPBE": [0.7, 0.6, 0.5]}}}, "in_rev-vdW-DF2": {"apart": {"OCHC(O)O*": "O to 1 Cu (×2)", "H*": "H to 3 Cu", "OC(O)CO*": "C to 1 Cu; O to 1 Cu (×2)"}, "along_the_path": {"before": {"eV_against_the_top_on_the_structures_mesh": -1.15, "parting_C2–H3_Å": 1.11, "bonded": "O to 1 Cu (×2)"}, "top": {"eV_against_the_top_on_the_structures_mesh": 0.0, "parting_C2–H3_Å": 1.59, "bonded": "C to 1 Cu; H to 1 Cu; O to 1 Cu (×2)"}, "after": {"eV_against_the_top_on_the_structures_mesh": -0.33, "parting_C2–H3_Å": 2.5, "bonded": "C to 1 Cu; H to 3 Cu; O to 1 Cu (×2)"}}, "at_the_top": {"bonds_to_the_slab_Å": {"C2–Cu(s)": [2.16], "H3–Cu(s)": [1.67], "O5–Cu(s)": [2.1], "O6–Cu(s)": [2.1]}, "own_bonds_Å": {"O1–C2": 1.19, "C2–C4": 1.56, "C4–O5": 1.26, "C4–O6": 1.26}, "bader_charge_e": -0.83, "bader_charges_e": {"O1": -1.04, "C2": 0.92, "H3": -0.12, "C4": 1.65, "O5": -1.12, "O6": -1.11}, "work_function_eV": {"clean": 5.02, "with_it": 5.53}, "d_band_centre_of_the_bonded_atoms_when_clean_eV": -2.44, "largest_move_of_a_slab_atom_Å": 0.12, "wavenumbers_cm-1": "733i 57 72 75 160 185 202 229 336 513 617 684 700 788 1201 1230 1535 1780", "structure_Å": "O1 0.00 0.00 3.02; C2 0.50 0.66 2.18; H3 -0.50 1.44 1.23; C4 1.82 1.49 2.19; O5 2.89 0.83 2.13; O6 1.63 2.73 2.12; Cu(s) 0.23 0.52 0.05; Cu(s) 2.90 0.52 0.05; Cu(s) 1.58 2.89 0.02"}}, "run_times": ["a search for a fragment's poses with the learned potential PET-MAD (70 atoms): 833 s on 16 vCPUs (Intel Xeon).", "a search for a step's saddles with the learned potential PET-MAD (70 atoms): 554 s on 16 vCPUs (AMD EPYC).", "rev-vdW-DF2 search for a saddle and its ends in our DFT code, with the learned potential PET-MAD choosing the steps (70 atoms): 1,861 s on 16 vCPUs (Intel Xeon).", "rev-vdW-DF2 relaxation of a slab in our DFT code (64 atoms): 33 s on 16 vCPUs (AMD EPYC).", "rev-vdW-DF2 single point on a slab in our DFT code, with a search for lower electronic states, 3 runs (64 to 70 atoms): 22 to 605 s each on 16 vCPUs (AMD EPYC, Intel Xeon).", "r²SCAN+rVV10 single point on a slab in our DFT code, with a search for lower electronic states, 2 runs (64 to 70 atoms): 210 to 492 s each on 16 vCPUs (AMD EPYC, Intel Xeon).", "optB88-vdW single point on a slab in our DFT code, with a search for lower electronic states, 2 runs (64 to 70 atoms): 71 to 73 s each on 16 vCPUs (AMD EPYC, Intel Xeon).", "RPBE single point on a slab in our DFT code, with a search for lower electronic states, 2 runs (64 to 70 atoms): 50 to 120 s each on 16 vCPUs (AMD EPYC, Intel Xeon).", "searches for saddles and their ends with a learned potential, and not DFT (70 atoms): 38 s on one shared H100.", "rev-vdW-DF2 force constants of an adsorbate by finite differences in our DFT code (70 atoms): 461 s on 16 vCPUs (AMD EPYC)."]}